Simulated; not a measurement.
{"material": "amorphous Hf₅₀Si₃₀Zr₁₃La₇ oxide", "family": "amorphous high-κ oxides", "design": {"base": "Hf", "second": "La", "second_percent": 7, "third": "Zr", "third_percent": 13, "fourth": "Si", "fourth_percent": 30, "nitrogen": 0}, "nominal_atomic_percent": {"Hf": 16.86, "La": 2.36, "O": 66.27, "Si": 10.12, "Zr": 4.38}, "method": "The learned potential PET-MAD-S 1.6 cooled 6 melts of about 100 atoms (starting temperature 4200 to 4500 K) at 93 to 98 K/ps, with its pressure corrected to DFT's, to 45% of their starting temperature, and then to 300 K in a few ps. r²SCAN+rVV10 then relaxed each glass's atoms and volume at 0 K. Springs kept the hot anions from pairing. So fast a quench leaves more disorder than a real glass has, and the composition may really crystallise or unmix. VASP then calculated the cells in r²SCAN+rVV10 at one k-point, without spin. A cell counts as relaxed if no force is over 0.15 eV/Å. A learned potential proposes how the ions follow a strain or a field, and directions in which it slides are pinned. That can leave one cell's modulus a fifth too high. The moduli are Voigt's averages, an upper bound. Neighbours are counted within 1.32 times the cation's usual distance to its three nearest anions, and their means are over the cations. The mean bond length averages each kind of bond's median. The formation energy is from the elements' crystals and molecules, whose runs had their own cutoff and k-meshes, with no correction. The electrons' responses are plain r²SCAN's. The spectrum is of independent electrons on a finer mesh, with the empty bands raised by HSE06's shift. Tauc's line is fitted where α is 30,000 to 200,000 per cm, and no gap is given where it ends well below the cells' lowest transitions. The index is at 633 nm, from ε∞ in a finite field, with that spectrum's dispersion.", "check_against_measurements": {"summary": "Against measurements on dense films and bulk glasses of oxides and oxynitrides, this method's mean error, and its root-mean-square error in a change, were: density 1% low and 5% (45 cases); Young's modulus 18% low and 21% (29 cases); index 1% high and 3% (34 cases); dielectric constant κ 3% low and 37% (76 cases); Tauc gap 13% low and 23% (31 cases, and 1 with no value). Over amorphous materials of all sorts, they were 1% high and 2% for 50 bond lengths, and 1% high and 13% for 53 coordination numbers. No formation energy or thermal conductivity was compared.", "properties": {"density": {"bar": "met", "least_change_taken_as_resolved": "12%"}, "Young's modulus": {"bar": "missed, with an error in a change of 21% (23% among films), against a bar of 11% and 64% for predicting no change", "least_change_taken_as_resolved": "26%"}, "refractive index": {"bar": "missed, with an error in a change of 4.1% among films, against a bar of 3.5% and 19% for predicting no change", "least_change_taken_as_resolved": "7%"}, "dielectric constant κ": {"bar": "missed, with an error in a change of 37% (45% among films), against a bar of 15% and 90% for predicting no change", "least_change_taken_as_resolved": "57%"}, "Tauc gap": {"bar": "missed, with an error in a change of 23%, against a bar of 9% and 39% for predicting no change", "least_change_taken_as_resolved": "26%"}, "mean bond length": {"bar": "missed, with an error in a change of 2.7% among films, against a bar of 2% and 22% for predicting no change", "least_change_taken_as_resolved": "4%"}, "mean coordination number": {"bar": "missed, with an error in a change of 13% (15% among films), against a bar of 10% and 69% for predicting no change", "least_change_taken_as_resolved": "17%"}}}, "density_g_per_cm3": {"mean": 6.668, "standard_error": 0.078, "cells": 6}, "youngs_modulus_gpa": {"mean": 124.359, "standard_error": 7.284, "cells": 6}, "refractive_index": {"mean": 1.932, "standard_error": 0.003, "cells": 4}, "static_dielectric_constant": {"mean": 14.193, "standard_error": 0.403, "cells": 4}, "tauc_gap_ev": {"mean": 5.649, "standard_error": 0.082, "cells": 4}, "mean_coordination": {"mean": 5.792, "standard_error": 0.059, "cells": 6}, "mean_bond_length_angstrom": {"mean": 2.061, "standard_error": 0.007, "cells": 6}, "formation_energy_ev_per_atom": {"mean": -3.483, "standard_error": 0.008, "cells": 6}, "reuss_lower_bound_on_youngs_modulus_gpa": 116.975, "neighbours": {"Hf": {"O": {"number": 6.337, "median_distance_angstrom": 2.109}}, "La": {"O": {"number": 7.929, "median_distance_angstrom": 2.576}}, "O": {"Hf": {"number": 1.612, "median_distance_angstrom": 2.109}, "La": {"number": 0.28, "median_distance_angstrom": 2.576}, "Si": {"number": 0.62, "median_distance_angstrom": 1.631}, "Zr": {"number": 0.436, "median_distance_angstrom": 2.162}}, "Si": {"O": {"number": 4.033, "median_distance_angstrom": 1.631}}, "Zr": {"O": {"number": 6.654, "median_distance_angstrom": 2.162}}}, "spectrum": {"note": "Near and below the gap it includes the defect states that so fast a quench leaves.", "photon_energy_ev": [4.6, 5.1, 5.6, 6.1, 6.6, 7.1, 7.6, 8.1, 8.6], "epsilon_2": [0.0, 0.0, 0.027, 0.255, 0.919, 1.948, 3.054, 3.8, 4.13]}, "notes_on_the_results": {"remarks": ["HSE06's highest filled and lowest empty levels at Γ, which may be a defect's, lie 5.50, 5.33, 5.47, 5.41 eV apart in the cells. It puts the six levels on each side of the gap 1.21 eV further apart, on average, than r²SCAN does.", "Tauc's line is fitted to the cells' mean r²SCAN spectrum of independent electrons, raised by that much, where α is 30,000 to 200,000 cm⁻¹. α first reaches 10,000 cm⁻¹ at 5.85 eV and 100,000 cm⁻¹ at 6.50 eV.", "The cells' own indices are 1.929, 1.932, 1.927, 1.941, and those cells' mean density is 6.605 g/cm³."]}, "run_times": ["melt and quench on the learned potential PET-MAD-S 1.6 (with VASP's single points, to correct its pressure), 6 runs (98 to 101 atoms): 8,227 to 9,980 s each on 4 vCPUs (AMD EPYC).", "r²SCAN+rVV10 relaxation in VASP, 6 runs (98 to 101 atoms): 385 to 4,914 s each on 16 vCPUs (AMD EPYC, Intel Xeon).", "r²SCAN response to a field in VASP, 4 runs (98 to 101 atoms): 2,502 to 3,749 s each on 16 vCPUs (AMD EPYC).", "r²SCAN+rVV10 force constants in VASP, 4 runs (98 to 101 atoms): 456 to 1,008 s each on 16 vCPUs (AMD EPYC, Intel Xeon).", "r²SCAN+rVV10 elastic constants in VASP, 6 runs (98 to 101 atoms): 918 to 4,408 s each on 16 vCPUs (AMD EPYC).", "HSE06 levels in VASP, 4 runs (98 to 101 atoms): 261 to 571 s each on 16 vCPUs (AMD EPYC).", "r²SCAN optical spectrum in VASP, 4 runs (98 to 101 atoms): 551 to 1,232 s each on 16 vCPUs (AMD EPYC, Intel Xeon)."]}